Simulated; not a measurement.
{"formula": "BiMnO4", "space_group": "I4_1md", "property": "relaxed structure and formation energy", "method": {"name": "r²SCAN+U (U = 1.7 eV on Mn)", "program": "dft", "known_error": "On oxides and halides with a U in our tests, it missed measured formation enthalpies by 0.03 eV per atom and volumes by 1% on average. Its competing phases and elements may have used any of our builds. Put on one zero, their energies agreed within 0.13 meV per atom in nine of ten, but about one magnetic run in fifty ended in another state."}, "notes": ["A learned potential took the relaxation's first steps, and DFT finished it. No distortion of lower symmetry was looked for, except any that an order of spins or orbitals brings, so the crystal may be unstable against one.", "The hull is built from a list of measured and predicted phases of these elements, in the same method. Most of those were relaxed by a learned potential and then loosely by DFT, which in a few left the potential's cell as it was.", "The energies of the metals with a U, and of O₂, F₂ and Cl₂, each have a shift that is fitted to measured formation enthalpies.", "The states at the Fermi level are averaged over about 0.1 eV.", "A label such as O1 counts that element's sites, in the structure's order.", "The formation energy is relative to rhombohedral Bi, Mn's fitted energy and O₂'s fitted energy.", "r²SCAN+U can choose the wrong magnetic order, or give one to a crystal that really has none."], "caution": "Some of these results are doubtful; see the notes after them.", "values": {"formation_energy_eV_per_atom": -1.411, "energy_above_hull_meV_per_atom": 135, "band_gap_eV": 0.0, "states_at_fermi_level_per_eV_per_atom": 0.11, "unenhanced_sommerfeld_coefficient_mJ_per_K2_per_mol_of_atoms": 0.27, "density_g_per_cm3": 7.42, "volume_Å3_per_atom": 12.23, "magnetic_order": "ferromagnetic", "kind_of_order_is_decided_in_this_method": true, "net_moment_μB_per_formula_unit": 3.91, "formation_energy_with_spin_orbit_eV_per_atom": -1.332, "band_gap_with_spin_orbit_eV": 0.0, "states_at_fermi_level_with_spin_orbit_per_eV_per_atom": 0.1, "dimensions_of_bonding": 3, "is_polar": true, "nearest_neighbours_Å": {"Mn–O": 1.94, "Bi–O": 2.1}, "neighbours": {"Mn": "6 O (2 at 1.94, 2 at 2.00 and 2 at 2.11 Å) [MnO₆ octahedron, angles 80 to 97°]", "Bi": "6 O (2 at 2.10, 2 at 2.12 and 2 at 2.13 Å) [BiO₆ octahedron, angles 75 to 104°]", "O1": "1 Mn at 2.00 Å and 2 Bi at 2.12 and 2.13 Å", "O2": "2 Mn at 1.94 and 2.11 Å and 1 Bi at 2.10 Å"}, "shortest_distances_of_other_pairs_Å": {"Mn–Bi": 3.07, "Mn–Mn": 3.76, "Bi–Bi": 3.76}, "lowest_mixture_of_other_formulas": [{"formula": "Bi3Mn3O11", "space_group": "Pn-3", "share_of_atoms": 0.944, "formation_energy_eV_per_atom": -1.637, "structure_is_by_analogy": true}, {"formula": "O2", "share_of_atoms": 0.056}], "energy_above_that_mixture_meV_per_atom": 135}, "structure": {"cell": {"a": 6.835, "c": 6.285}, "sites": [["Mn", "4a", 0, 0, 0], ["Bi", "4a", 0, 0, 0.4889], ["O", "8b", 0, 0.1886, 0.7573], ["O", "8b", 0, 0.1915, 0.2268]], "relaxed_in": "r²SCAN+U (U = 1.7 eV on Mn)", "before_relaxation": {"source": "a guess, made by putting other elements into a structure that a learned potential had relaxed, and scaling its cell", "space_group": "I4_1md", "cell": {"a": 6.915, "c": 6.397}, "sites": [["Mn", "4a", 0, 0, 0], ["Bi", "4a", 0, 0, 0.4928], ["O", "8b", 0, 0.1923, 0.7461], ["O", "8b", 0, 0.1927, 0.2435]]}}, "notes_on_the_results": {"notes": ["The values with spin–orbit coupling rest on a further run, with no atom moved and the spins started along c. All the others leave it out. In our tests on four compounds of Pb, formation energies lay 0.12 eV per atom below measured enthalpies on average without the coupling, and 0.03 below with it. The coupling's change in the states at the Fermi level is only rough, above all near a band's edge, since its tetrahedra aren't corrected for the bands' curvature.", "Through its 6 O, Mn shares edges with 2 Bi, and corners with 4 Mn (Mn–O–Mn 137°) and 4 Bi. Through its 6 O, Bi shares edges with 2 Mn, and corners with 4 Mn and 4 Bi (Bi–O–Bi 124°).", "Another structure of this formula, one built by analogy with a form of BiVO₄, in space group I4_1/amd, lies 39 meV per atom above the crystal.", "Occupations of the d shells' natural orbitals, out of 1 for each spin, with U = 1.7 eV on Mn: Mn, majority 1.00, 0.99, 0.98, 0.86, 0.57 and minority 0.22, 0.16, 0.08, 0.07, 0.05.", "The electrons with a U may settle in several states, and this is the lowest that a search found in this cell.", "Its electrons could fill whole bands, but these overlap the next by at least 1.07 eV.", "The crystal comes out as a metal with its U, which suits insulators: a U favours moments, and an order of charges or orbitals that would open a gap can be missed.", "In r²SCAN+U, opposed spins were also started from a structure in which octahedra of Mn had been given a Jahn–Teller distortion. Of those four starts, the lowest that still had large spins opposed to each other relaxes to a state that is antiferromagnetic, and lies 19 meV per Mn above the ground state.", "r²SCAN+U can leave a compound of trivalent Mn without a gap, and in another magnetic order, where the real one is an insulating antiferromagnet."]}, "run_times": {"relaxation_and_ground_state": ["The learned potential PET-OMat, first guess at the structure, which DFT may not use (12 atoms): 12 s on 4 vCPUs (AMD EPYC).", "r²SCAN+U single point, 7 runs (12 atoms, spin-polarised): from 9 s (32 k-points, light settings) to 22 s (192 k-points, light settings) on 4 vCPUs (AMD EPYC), summing to 1.7 min.", "r²SCAN+U single point, 6 runs (spin-polarised): from 15 s (24 atoms, 96 k-points, light settings) to 43 s (24 atoms, 288 k-points) on 16 vCPUs (AMD EPYC), summing to 2.2 min.", "r²SCAN+U search for the lowest filling of the orbitals, 2 runs (12 atoms, 3×3×3 k-mesh, spin-polarised, light settings): 10 to 11 s each on 4 vCPUs (AMD EPYC).", "r²SCAN+U relaxation, 2 runs (spin-polarised): 20 s (12 atoms, 256 k-points, 7 steps) and 63 s (24 atoms, 128 k-points, 6 steps) on 16 vCPUs (AMD EPYC).", "r²SCAN+U single point with band energies, 4 runs (12 atoms, 576 k-points, spin-polarised): from 17 s (bands at 15 k-points) to 30 s (bands at 149 k-points) on 16 vCPUs (AMD EPYC), summing to 90 s.", "r²SCAN+U single point with density of states (12 atoms, 5×5×5 k-mesh, 10×10×10 k-mesh for the density of states, spin-polarised): 15 s on 16 vCPUs (AMD EPYC).", "r²SCAN+U+SOC single point with density of states (12 atoms, 5×5×5 k-mesh, 10×10×10 k-mesh for the density of states): 35 s on 16 vCPUs (AMD EPYC).", "r²SCAN+U single point, 7 runs (spin-polarised): from 7 s (12 atoms, 192 k-points, light settings) to 63 s (24 atoms, 128 k-points) on 16 vCPUs (Intel Xeon), summing to 2.8 min.", "r²SCAN+U relaxation (24 atoms, 128 k-points, spin-polarised, 8 steps): 82 s on 16 vCPUs (Intel Xeon).", "Together these used 2.8 vCPU-hours."]}}